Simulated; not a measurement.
{"material": "amorphous Tb₂Ti₂O₇ on GaN", "family": "amorphous insulators on GaN and silicon carbide", "design": {"channel": "GaN", "host": "Tb", "guest": "Ti", "share": 0.5, "nitrogen": 0}, "what": "one periodic stack of amorphous Tb₂Ti₂O₇ and GaN(0001), with two interfaces", "formula": "Ga120Tb20Ti20H18N120O79", "method": "Quenched from the melt with the learned potential PET-MAD, and partly relaxed in r²SCAN (our DFT code) with the channel's inner planes held. The barriers use this stack's line-up, HSE06 edges for the channel, and dielectric-dependent PBE0 edges for the vibrating glass. The channel is two mirrored halves, whose backs are capped with hydrogen and face each other across a gap.", "check_against_measurements": {"summary": "Barriers for holes were compared with 18 photoemission values from three groups, mostly of simple oxides on GaN. A change of insulator within one group's values was 0.63 eV off, against 1.03 eV for predicting no change, but among the metal oxides alone it was hardly better than predicting no change. Barriers for electrons failed the same check (1.6 eV off, no better than no change), and oxynitrides, the interface's own dipole and the other properties are unchecked.", "properties": {"barrier for holes": {"bar": "missed, with an error in a change of 0.63 eV, where 0.5 was allowed and predicting no change gives 1.03", "least_change_taken_as_resolved": "0.65 eV"}}, "failed": {"barrier for electrons": "an error in a change of 1.63 eV, against a bar of 0.50 and 1.60 for predicting no change"}}, "known_limit": "Against 12 measured cases on GaN and SiC, ten of this method's conduction edges were within about 0.8 eV, as often high as low. MgO's was about 3 eV too low, and that of an oxide of Al and Ti 1.5 eV too high. So a change in the barrier for electrons between insulators was no better than predicting none. Where our DFT code holds a lanthanide's 4f shell in the core, it uses pslibrary's PAW files with an added f projector. That projector was set by agreement with VASP, so a repeat in VASP isn't wholly independent.", "caveats": ["The learned potential treated Tb as Y. DFT has Tb with its 4f shell in the core, so the edges leave out any 4f levels.", "By our own rule, a cell is partly crystallised if its cations' strongest Bragg peak is over half a perfect crystal's. Glassy ones have 0.15 to 0.4 of it, and some lie between.", "The hybrid's gaps of these glasses can miss those of real films by about 2 eV either way. Silica's is 9.9 eV against a measured 8.9 (Afanas'ev and Stesmans, 2000), and MgO's barriers on GaN are 2.3 eV for holes and 0.1 for electrons, against a measured 1.2 and 2.8 (Supardan and colleagues, 2019)."], "against_photoemission": "This very pair wasn't compared. In the check's TiO₂ on GaN, the insulator's conduction edge over the channel's valence edge is 0.53 eV above one group's measured value, and the barrier for holes is 0.34 eV above one group's measured value. This design may miss by another amount.", "quench_ps": 13.8, "partly_crystallised": false, "strongest_bragg_peak_of_the_cations": 0.256, "barriers_ev": {"electrons": 0.559, "holes": 1.516}, "r2scan_gap_at_one_k_point_ev": 1.948, "largest_force_left_ev_angstrom": 0.084, "structure_from_learned_potential": {"lattice_angstrom": [[9.567, 5.524, 0.0], [-9.567, 5.524, 0.0], [0.0, 0.0, 45.824]], "sites_fractional": [["Ga", 0.9987, 0.4976, 0.6123], ["Ga", 0.1633, 0.8319, 0.6137], ["Ga", 0.9968, 0.9967, 0.6129], ["Ga", 0.1734, 0.3405, 0.6145], ["Ga", 0.3313, 0.6694, 0.6104], ["Ga", 0.3366, 0.1654, 0.6123], ["Ga", 0.507, 0.4926, 0.6082], ["Ga", 0.6634, 0.8286, 0.6152], ["Ga", 0.5006, 0.9977, 0.6129], ["Ga", 0.6705, 0.3297, 0.6122], ["Ga", 0.8318, 0.6646, 0.6107], ["Ga", 0.8373, 0.1633, 0.6142], ["N", 0.1627, 0.6663, 0.598], ["N", 0.3314, 0.9962, 0.5992], ["N", 0.167, 0.1665, 0.6002], ["N", 0.3405, 0.503, 0.5981], ["N", 0.5014, 0.8334, 0.5982], ["N", 0.503, 0.3251, 0.5966], ["N", 0.6674, 0.6665, 0.5975], ["N", 0.8303, 0.9929, 0.5987], ["N", 0.6695, 0.1635, 0.5991], ["N", 0.8325, 0.4976, 0.5979], ["N", 0.0, 0.8328, 0.5981], ["N", 0.004, 0.3335, 0.5992], ["Ga", 0.1656, 0.6669, 0.5556], ["Ga", 0.3329, 0.999, 0.5562], ["Ga", 0.1664, 0.1667, 0.5567], ["Ga", 0.3335, 0.5, 0.5556], ["Ga", 0.5012, 0.8337, 0.5559], ["Ga", 0.5005, 0.3315, 0.5547], ["Ga", 0.6673, 0.6682, 0.5554], ["Ga", 0.8325, 0.9986, 0.5564], ["Ga", 0.6674, 0.166, 0.5563], ["Ga", 0.8331, 0.4995, 0.5555], ["Ga", 0.0005, 0.8338, 0.5558], ["Ga", 0.0005, 0.333, 0.5564], ["N", 0.0, 0.5, 0.5416], ["N", 0.1667, 0.8333, 0.5416], ["N", 0.0, 0.0, 0.5416], ["N", 0.1667, 0.3333, 0.5416], ["N", 0.3333, 0.6667, 0.5416], ["N", 0.3333, 0.1667, 0.5416], ["N", 0.5, 0.5, 0.5416], ["N", 0.6667, 0.8333, 0.5416], ["N", 0.5, 0.0, 0.5416], ["N", 0.6667, 0.3333, 0.5416], ["N", 0.8333, 0.6667, 0.5416], ["N", 0.8333, 0.1667, 0.5416], ["Ga", 0.0, 0.5, 0.4989], ["Ga", 0.1667, 0.8333, 0.4989], ["Ga", 0.0, 0.0, 0.4989], ["Ga", 0.1667, 0.3333, 0.4989], ["Ga", 0.3333, 0.6667, 0.4989], ["Ga", 0.3333, 0.1667, 0.4989], ["Ga", 0.5, 0.5, 0.4989], ["Ga", 0.6667, 0.8333, 0.4989], ["Ga", 0.5, 0.0, 0.4989], ["Ga", 0.6667, 0.3333, 0.4989], ["Ga", 0.8333, 0.6667, 0.4989], ["Ga", 0.8333, 0.1667, 0.4989], ["N", 0.1667, 0.6667, 0.485], ["N", 0.3333, 1.0, 0.485], ["N", 0.1667, 0.1667, 0.485], ["N", 0.3333, 0.5, 0.485], ["N", 0.5, 0.8333, 0.485], ["N", 0.5, 0.3333, 0.485], ["N", 0.6667, 0.6667, 0.485], ["N", 0.8333, 1.0, 0.485], ["N", 0.6667, 0.1667, 0.485], ["N", 0.8333, 0.5, 0.485], ["N", 0.0, 0.8333, 0.485], ["N", 1.0, 0.3333, 0.485], ["Ga", 0.1667, 0.6667, 0.4423], ["Ga", 0.3333, 1.0, 0.4423], ["Ga", 0.1667, 0.1667, 0.4423], ["Ga", 0.3333, 0.5, 0.4423], ["Ga", 0.5, 0.8333, 0.4423], ["Ga", 0.5, 0.3333, 0.4423], ["Ga", 0.6667, 0.6667, 0.4423], ["Ga", 0.8333, 1.0, 0.4423], ["Ga", 0.6667, 0.1667, 0.4423], ["Ga", 0.8333, 0.5, 0.4423], ["Ga", 0.0, 0.8333, 0.4423], ["Ga", 1.0, 0.3333, 0.4423], ["N", 0.0, 0.5, 0.4283], ["N", 0.1667, 0.8333, 0.4283], ["N", 0.0, 0.0, 0.4283], ["N", 0.1667, 0.3333, 0.4283], ["N", 0.3333, 0.6667, 0.4283], ["N", 0.3333, 0.1667, 0.4283], ["N", 0.5, 0.5, 0.4283], ["N", 0.6667, 0.8333, 0.4283], ["N", 0.5, 0.0, 0.4283], ["N", 0.6667, 0.3333, 0.4283], ["N", 0.8333, 0.6667, 0.4283], ["N", 0.8333, 0.1667, 0.4283], ["Ga", 0.0, 0.5, 0.3856], ["Ga", 0.1667, 0.8333, 0.3856], ["Ga", 0.0, 0.0, 0.3856], ["Ga", 0.1667, 0.3333, 0.3856], ["Ga", 0.3333, 0.6667, 0.3856], ["Ga", 0.3333, 0.1667, 0.3856], ["Ga", 0.5, 0.5, 0.3856], ["Ga", 0.6667, 0.8333, 0.3856], ["Ga", 0.5, 0.0, 0.3856], ["Ga", 0.6667, 0.3333, 0.3856], ["Ga", 0.8333, 0.6667, 0.3856], ["Ga", 0.8333, 0.1667, 0.3856], ["N", 0.1667, 0.6667, 0.3716], ["N", 0.3333, 1.0, 0.3716], ["N", 0.1667, 0.1667, 0.3716], ["N", 0.3333, 0.5, 0.3716], ["N", 0.5, 0.8333, 0.3716], ["N", 0.5, 0.3333, 0.3716], ["N", 0.6667, 0.6667, 0.3716], ["N", 0.8333, 1.0, 0.3716], ["N", 0.6667, 0.1667, 0.3716], ["N", 0.8333, 0.5, 0.3716], ["N", 0.0, 0.8333, 0.3716], ["N", 1.0, 0.3333, 0.3716], ["H", 0.3333, 1.0, 0.3494], ["H", 0.1667, 0.1667, 0.3494], ["H", 0.3333, 0.5, 0.3494], ["H", 0.5, 0.8333, 0.3494], ["H", 0.6667, 0.6667, 0.3494], ["H", 0.6667, 0.1667, 0.3494], ["H", 0.8333, 0.5, 0.3494], ["H", 0.0, 0.8333, 0.3494], ["H", 1.0, 0.3333, 0.3494], ["Ga", 0.0031, 0.5022, 0.9982], ["Ga", 0.1685, 0.8382, 0.0001], ["Ga", 0.9979, 0.0038, 0.9995], ["Ga", 0.1656, 0.335, 0.0015], ["Ga", 0.3336, 0.6705, 0.0003], ["Ga", 0.3319, 0.1701, 0.9993], ["Ga", 0.4967, 0.5054, 0.9991], ["Ga", 0.6684, 0.8339, 0.0035], ["Ga", 0.4984, 0.0065, 0.9977], ["Ga", 0.6658, 0.3362, 0.9998], ["Ga", 0.8349, 0.6676, 0.9997], ["Ga", 0.8301, 0.1658, 0.0], ["N", 0.1674, 0.6702, 0.0139], ["N", 0.3333, 0.0049, 0.0139], ["N", 0.1651, 0.1672, 0.0144], ["N", 0.3322, 0.5031, 0.0145], ["N", 0.5009, 0.8397, 0.0133], ["N", 0.4977, 0.3378, 0.013], ["N", 0.6671, 0.6649, 0.0147], ["N", 0.8339, 0.003, 0.015], ["N", 0.6656, 0.1691, 0.0137], ["N", 0.836, 0.5011, 0.0136], ["N", 0.9993, 0.8373, 0.0131], ["N", 0.9964, 0.3332, 0.0135], ["Ga", 0.1665, 0.6669, 0.0564], ["Ga", 0.3338, 0.0009, 0.0563], ["Ga", 0.1667, 0.1663, 0.0566], ["Ga", 0.3339, 0.5006, 0.0568], ["Ga", 0.4996, 0.8348, 0.0563], ["Ga", 0.4996, 0.334, 0.056], ["Ga", 0.6668, 0.6653, 0.0569], ["Ga", 0.8344, 0.0011, 0.0572], ["Ga", 0.6663, 0.1667, 0.0562], ["Ga", 0.8341, 0.5, 0.0561], ["Ga", 0.9999, 0.834, 0.0561], ["Ga", 0.9993, 0.3336, 0.0563], ["N", 0.0, 0.5, 0.0706], ["N", 0.1667, 0.8333, 0.0706], ["N", 0.0, 0.0, 0.0706], ["N", 0.1667, 0.3333, 0.0706], ["N", 0.3333, 0.6667, 0.0706], ["N", 0.3333, 0.1667, 0.0706], ["N", 0.5, 0.5, 0.0706], ["N", 0.6667, 0.8333, 0.0706], ["N", 0.5, 0.0, 0.0706], ["N", 0.6667, 0.3333, 0.0706], ["N", 0.8333, 0.6667, 0.0706], ["N", 0.8333, 0.1667, 0.0706], ["Ga", 0.0, 0.5, 0.1134], ["Ga", 0.1667, 0.8333, 0.1134], ["Ga", 0.0, 0.0, 0.1134], ["Ga", 0.1667, 0.3333, 0.1134], ["Ga", 0.3333, 0.6667, 0.1134], ["Ga", 0.3333, 0.1667, 0.1134], ["Ga", 0.5, 0.5, 0.1134], ["Ga", 0.6667, 0.8333, 0.1134], ["Ga", 0.5, 0.0, 0.1134], ["Ga", 0.6667, 0.3333, 0.1134], ["Ga", 0.8333, 0.6667, 0.1134], ["Ga", 0.8333, 0.1667, 0.1134], ["N", 0.1667, 0.6667, 0.1273], ["N", 0.3333, 1.0, 0.1273], ["N", 0.1667, 0.1667, 0.1273], ["N", 0.3333, 0.5, 0.1273], ["N", 0.5, 0.8333, 0.1273], ["N", 0.5, 0.3333, 0.1273], ["N", 0.6667, 0.6667, 0.1273], ["N", 0.8333, 1.0, 0.1273], ["N", 0.6667, 0.1667, 0.1273], ["N", 0.8333, 0.5, 0.1273], ["N", 0.0, 0.8333, 0.1273], ["N", 1.0, 0.3333, 0.1273], ["Ga", 0.1667, 0.6667, 0.17], ["Ga", 0.3333, 1.0, 0.17], ["Ga", 0.1667, 0.1667, 0.17], ["Ga", 0.3333, 0.5, 0.17], ["Ga", 0.5, 0.8333, 0.17], ["Ga", 0.5, 0.3333, 0.17], ["Ga", 0.6667, 0.6667, 0.17], ["Ga", 0.8333, 1.0, 0.17], ["Ga", 0.6667, 0.1667, 0.17], ["Ga", 0.8333, 0.5, 0.17], ["Ga", 0.0, 0.8333, 0.17], ["Ga", 1.0, 0.3333, 0.17], ["N", 0.0, 0.5, 0.184], ["N", 0.1667, 0.8333, 0.184], ["N", 0.0, 0.0, 0.184], ["N", 0.1667, 0.3333, 0.184], ["N", 0.3333, 0.6667, 0.184], ["N", 0.3333, 0.1667, 0.184], ["N", 0.5, 0.5, 0.184], ["N", 0.6667, 0.8333, 0.184], ["N", 0.5, 0.0, 0.184], ["N", 0.6667, 0.3333, 0.184], ["N", 0.8333, 0.6667, 0.184], ["N", 0.8333, 0.1667, 0.184], ["Ga", 0.0, 0.5, 0.2267], ["Ga", 0.1667, 0.8333, 0.2267], ["Ga", 0.0, 0.0, 0.2267], ["Ga", 0.1667, 0.3333, 0.2267], ["Ga", 0.3333, 0.6667, 0.2267], ["Ga", 0.3333, 0.1667, 0.2267], ["Ga", 0.5, 0.5, 0.2267], ["Ga", 0.6667, 0.8333, 0.2267], ["Ga", 0.5, 0.0, 0.2267], ["Ga", 0.6667, 0.3333, 0.2267], ["Ga", 0.8333, 0.6667, 0.2267], ["Ga", 0.8333, 0.1667, 0.2267], ["N", 0.1667, 0.6667, 0.2407], ["N", 0.3333, 1.0, 0.2407], ["N", 0.1667, 0.1667, 0.2407], ["N", 0.3333, 0.5, 0.2407], ["N", 0.5, 0.8333, 0.2407], ["N", 0.5, 0.3333, 0.2407], ["N", 0.6667, 0.6667, 0.2407], ["N", 0.8333, 1.0, 0.2407], ["N", 0.6667, 0.1667, 0.2407], ["N", 0.8333, 0.5, 0.2407], ["N", 0.0, 0.8333, 0.2407], ["N", 1.0, 0.3333, 0.2407], ["H", 0.3333, 1.0, 0.2629], ["H", 0.1667, 0.1667, 0.2629], ["H", 0.3333, 0.5, 0.2629], ["H", 0.5, 0.8333, 0.2629], ["H", 0.6667, 0.6667, 0.2629], ["H", 0.6667, 0.1667, 0.2629], ["H", 0.8333, 0.5, 0.2629], ["H", 0.0, 0.8333, 0.2629], ["H", 1.0, 0.3333, 0.2629], ["O", 0.8338, 0.6707, 0.6511], ["Tb", 0.3147, 0.9986, 0.9289], ["O", 0.6461, 0.6392, 0.747], ["O", 0.3477, 0.0043, 0.7693], ["O", 0.537, 0.4725, 0.6483], ["O", 0.7137, 0.7109, 0.8506], ["O", 0.8223, 0.8058, 0.7906], ["O", 0.6942, 0.8237, 0.9636], ["O", 0.6514, 0.9061, 0.8628], ["O", 0.8449, 0.6534, 0.9595], ["O", 0.8898, 0.8353, 0.7071], ["O", 0.8564, 0.2456, 0.9008], ["Ti", 0.5974, 0.7672, 0.8346], ["Tb", 0.1791, 0.4807, 0.9287], ["Ti", 0.789, 0.9762, 0.9399], ["O", 0.8541, 0.4651, 0.7628], ["O", 0.303, 0.1683, 0.9588], ["O", 0.6576, 0.3398, 0.96], ["Tb", 0.4399, 0.5848, 0.6667], ["Tb", 0.6772, 0.2514, 0.7327], ["O", 0.4614, 0.9926, 0.8293], ["Tb", 0.3048, 0.5722, 0.8046], ["O", 0.3915, 0.6403, 0.9075], ["Ti", 0.3455, 0.678, 0.7361], ["O", 0.3543, 0.6688, 0.9603], ["O", 0.975, 0.0903, 0.7903], ["Tb", 0.8284, 0.1119, 0.8628], ["Ti", 0.166, 0.8513, 0.7866], ["Tb", 0.1729, 0.1829, 0.6779], ["O", 0.311, 0.6634, 0.6503], ["Ti", 0.5159, 0.3305, 0.6729], ["O", 0.8802, 0.2362, 0.7532], ["Tb", 0.0224, 0.6795, 0.934], ["O", 0.9263, 0.7365, 0.8926], ["O", 0.914, 0.499, 0.8464], ["O", 0.4766, 0.1493, 0.7055], ["O", 0.7262, 0.4025, 0.9037], ["O", 0.2354, 0.8151, 0.8964], ["O", 0.4829, 0.8083, 0.7618], ["Ti", 0.4804, 0.9893, 0.6908], ["O", 0.5336, 0.6453, 0.8005], ["O", 0.1415, 0.5722, 0.7295], ["O", 0.1723, 0.8444, 0.96], ["O", 0.8641, 0.9815, 0.9028], ["Tb", 0.8002, 0.9949, 0.6842], ["O", 0.2493, 0.342, 0.8099], ["O", 0.9602, 0.9716, 0.8503], ["O", 0.1354, 0.8217, 0.6548], ["O", 0.3179, 0.5288, 0.7597], ["O", 0.7145, 0.2378, 0.8557], ["Tb", 0.8432, 0.6452, 0.7352], ["Tb", 0.4471, 0.8415, 0.8843], ["O", 0.5992, 0.9029, 0.9234], ["Tb", 0.4412, 0.4444, 0.7399], ["O", 0.0391, 0.7833, 0.8201], ["O", 0.8453, 0.1964, 0.813], ["Tb", 0.6647, 0.187, 0.931], ["Ti", 0.8019, 0.7981, 0.885], ["O", 0.8797, 0.3783, 0.7083], ["O", 0.6483, 0.049, 0.7065], ["O", 0.4333, 0.6249, 0.7114], ["Ti", 0.1547, 0.1718, 0.94], ["Ti", 0.837, 0.4597, 0.6791], ["O", 0.3661, 0.1871, 0.6526], ["Tb", 0.0205, 0.019, 0.7426], ["O", 0.2739, 0.7671, 0.7949], ["Ti", 0.9923, 0.4298, 0.7508], ["O", 0.7982, 0.1286, 0.959], ["Tb", 0.0657, 0.7079, 0.8636], ["Tb", 0.1635, 0.1575, 0.8715], ["O", 0.4882, 0.0372, 0.9586], ["Tb", 0.6646, 0.5146, 0.9351], ["Ti", 0.5113, 0.7042, 0.9382], ["O", 0.4877, 0.9879, 0.6528], ["O", 0.1532, 0.0143, 0.7985], ["Ti", 0.6563, 0.7723, 0.7717], ["O", 0.9845, 0.0323, 0.9585], ["O", 0.4136, 0.6957, 0.845], ["O", 0.6802, 0.3346, 0.6536], ["O", 0.9599, 0.6462, 0.6963], ["O", 0.9994, 0.9785, 0.6543], ["O", 0.623, 0.103, 0.7738], ["Ti", 0.8574, 0.3957, 0.8827], ["O", 0.3437, 0.1614, 0.8506], ["O", 0.6463, 0.9154, 0.8036], ["Ti", 0.5098, 0.15, 0.8517], ["O", 0.679, 0.4417, 0.7038], ["O", 0.2244, 0.3699, 0.653], ["O", 0.5094, 0.29, 0.7555], ["O", 0.6669, 0.6947, 0.911], ["O", 0.0353, 0.5159, 0.9585], ["O", 0.9829, 0.5002, 0.6526], ["Ti", 0.9715, 0.9113, 0.8145], ["Ti", 0.0531, 0.2651, 0.8091], ["O", 0.3901, 0.3525, 0.6973], ["O", 0.0491, 0.2545, 0.8486], ["O", 0.5651, 0.2819, 0.8194], ["O", 0.0033, 0.1305, 0.7076], ["O", 0.0335, 0.5363, 0.8979], ["O", 0.4961, 0.0815, 0.8925], ["O", 0.0652, 0.4287, 0.7899], ["O", 0.8536, 0.1434, 0.6523], ["O", 0.0464, 0.798, 0.7574], ["O", 0.3463, 0.8215, 0.7082], ["Tb", 0.358, 0.2199, 0.8005], ["O", 0.1954, 0.0299, 0.7129], ["Ti", 0.9663, 0.8052, 0.6726], ["Ti", 0.3431, 0.1192, 0.7371], ["Ti", 0.7863, 0.0808, 0.778], ["O", 0.1672, 0.3294, 0.9617], ["O", 0.5071, 0.5408, 0.9585], ["O", 0.2551, 0.2082, 0.7541], ["Ti", 0.476, 0.9386, 0.7899], ["Tb", 0.7849, 0.3589, 0.8126], ["O", 0.1648, 0.0538, 0.9108], ["Tb", 0.1624, 0.6665, 0.6804], ["O", 0.6376, 0.7993, 0.655], ["O", 0.1765, 0.2919, 0.9081], ["O", 0.7738, 0.9476, 0.7514]]}, "structure_after_r2scan": {"lattice_angstrom": [[9.567, 5.524, 0.0], [-9.567, 5.524, 0.0], [0.0, 0.0, 45.824]], "sites_fractional": [["Ga", 0.9993, 0.4975, 0.6121], ["Ga", 0.1644, 0.8325, 0.6133], ["Ga", 0.9982, 0.9972, 0.6124], ["Ga", 0.1751, 0.3417, 0.6143], ["Ga", 0.3323, 0.6695, 0.6103], ["Ga", 0.3385, 0.1658, 0.6121], ["Ga", 0.508, 0.4929, 0.6082], ["Ga", 0.6641, 0.8289, 0.6147], ["Ga", 0.5021, 0.9982, 0.6129], ["Ga", 0.6719, 0.3302, 0.6122], ["Ga", 0.8327, 0.6654, 0.6102], ["Ga", 0.8381, 0.1639, 0.6139], ["N", 0.1636, 0.6666, 0.5981], ["N", 0.333, 0.9966, 0.5992], ["N", 0.1689, 0.1674, 0.6002], ["N", 0.3421, 0.5038, 0.598], ["N", 0.5021, 0.834, 0.5982], ["N", 0.5045, 0.3258, 0.5966], ["N", 0.668, 0.6666, 0.5974], ["N", 0.8316, 0.9937, 0.5987], ["N", 0.6701, 0.1641, 0.599], ["N", 0.8336, 0.4982, 0.598], ["N", 0.0012, 0.8333, 0.5979], ["N", 0.0052, 0.334, 0.599], ["Ga", 0.1657, 0.6669, 0.5556], ["Ga", 0.3333, 0.9991, 0.5562], ["Ga", 0.1667, 0.167, 0.5566], ["Ga", 0.3338, 0.5003, 0.5555], ["Ga", 0.5013, 0.834, 0.5559], ["Ga", 0.5007, 0.3316, 0.5547], ["Ga", 0.6673, 0.6683, 0.5552], ["Ga", 0.8326, 0.9987, 0.5563], ["Ga", 0.6673, 0.1661, 0.5562], ["Ga", 0.8333, 0.4995, 0.5555], ["Ga", 0.0007, 0.8339, 0.5556], ["Ga", 0.0007, 0.3331, 0.5563], ["N", 0.0, 0.5, 0.5416], ["N", 0.1667, 0.8333, 0.5416], ["N", 0.0, 0.0, 0.5416], ["N", 0.1667, 0.3333, 0.5416], ["N", 0.3333, 0.6667, 0.5416], ["N", 0.3333, 0.1667, 0.5416], ["N", 0.5, 0.5, 0.5416], ["N", 0.6667, 0.8333, 0.5416], ["N", 0.5, 0.0, 0.5416], ["N", 0.6667, 0.3333, 0.5416], ["N", 0.8333, 0.6667, 0.5416], ["N", 0.8333, 0.1667, 0.5416], ["Ga", 0.0, 0.5, 0.4989], ["Ga", 0.1667, 0.8333, 0.4989], ["Ga", 0.0, 0.0, 0.4989], ["Ga", 0.1667, 0.3333, 0.4989], ["Ga", 0.3333, 0.6667, 0.4989], ["Ga", 0.3333, 0.1667, 0.4989], ["Ga", 0.5, 0.5, 0.4989], ["Ga", 0.6667, 0.8333, 0.4989], ["Ga", 0.5, 0.0, 0.4989], ["Ga", 0.6667, 0.3333, 0.4989], ["Ga", 0.8333, 0.6667, 0.4989], ["Ga", 0.8333, 0.1667, 0.4989], ["N", 0.1667, 0.6667, 0.485], ["N", 0.3333, 1.0, 0.485], ["N", 0.1667, 0.1667, 0.485], ["N", 0.3333, 0.5, 0.485], ["N", 0.5, 0.8333, 0.485], ["N", 0.5, 0.3333, 0.485], ["N", 0.6667, 0.6667, 0.485], ["N", 0.8333, 1.0, 0.485], ["N", 0.6667, 0.1667, 0.485], ["N", 0.8333, 0.5, 0.485], ["N", 0.0, 0.8333, 0.485], ["N", 1.0, 0.3333, 0.485], ["Ga", 0.1667, 0.6667, 0.4423], ["Ga", 0.3333, 1.0, 0.4423], ["Ga", 0.1667, 0.1667, 0.4423], ["Ga", 0.3333, 0.5, 0.4423], ["Ga", 0.5, 0.8333, 0.4423], ["Ga", 0.5, 0.3333, 0.4423], ["Ga", 0.6667, 0.6667, 0.4423], ["Ga", 0.8333, 1.0, 0.4423], ["Ga", 0.6667, 0.1667, 0.4423], ["Ga", 0.8333, 0.5, 0.4423], ["Ga", 0.0, 0.8333, 0.4423], ["Ga", 1.0, 0.3333, 0.4423], ["N", 0.0, 0.5, 0.4283], ["N", 0.1667, 0.8333, 0.4283], ["N", 0.0, 0.0, 0.4283], ["N", 0.1667, 0.3333, 0.4283], ["N", 0.3333, 0.6667, 0.4283], ["N", 0.3333, 0.1667, 0.4283], ["N", 0.5, 0.5, 0.4283], ["N", 0.6667, 0.8333, 0.4283], ["N", 0.5, 0.0, 0.4283], ["N", 0.6667, 0.3333, 0.4283], ["N", 0.8333, 0.6667, 0.4283], ["N", 0.8333, 0.1667, 0.4283], ["Ga", 0.0, 0.5, 0.3856], ["Ga", 0.1667, 0.8333, 0.3856], ["Ga", 0.0, 0.0, 0.3856], ["Ga", 0.1667, 0.3333, 0.3856], ["Ga", 0.3333, 0.6667, 0.3856], ["Ga", 0.3333, 0.1667, 0.3856], ["Ga", 0.5, 0.5, 0.3856], ["Ga", 0.6667, 0.8333, 0.3856], ["Ga", 0.5, 0.0, 0.3856], ["Ga", 0.6667, 0.3333, 0.3856], ["Ga", 0.8333, 0.6667, 0.3856], ["Ga", 0.8333, 0.1667, 0.3856], ["N", 0.1667, 0.6667, 0.3716], ["N", 0.3333, 1.0, 0.3716], ["N", 0.1667, 0.1667, 0.3716], ["N", 0.3333, 0.5, 0.3716], ["N", 0.5, 0.8333, 0.3716], ["N", 0.5, 0.3333, 0.3716], ["N", 0.6667, 0.6667, 0.3716], ["N", 0.8333, 1.0, 0.3716], ["N", 0.6667, 0.1667, 0.3716], ["N", 0.8333, 0.5, 0.3716], ["N", 0.0, 0.8333, 0.3716], ["N", 1.0, 0.3333, 0.3716], ["H", 0.3333, 1.0, 0.3494], ["H", 0.1667, 0.1667, 0.3494], ["H", 0.3333, 0.5, 0.3494], ["H", 0.5, 0.8333, 0.3494], ["H", 0.6667, 0.6667, 0.3494], ["H", 0.6667, 0.1667, 0.3494], ["H", 0.8333, 0.5, 0.3494], ["H", 0.0, 0.8333, 0.3494], ["H", 1.0, 0.3333, 0.3494], ["Ga", 0.0017, 0.5007, 0.9987], ["Ga", 0.1672, 0.8369, 0.9999], ["Ga", 0.9969, 0.0025, 0.9997], ["Ga", 0.1638, 0.3334, 0.0013], ["Ga", 0.3322, 0.6697, 0.0004], ["Ga", 0.3306, 0.1691, 0.9993], ["Ga", 0.4951, 0.505, 0.9991], ["Ga", 0.6668, 0.833, 0.004], ["Ga", 0.4973, 0.0055, 0.998], ["Ga", 0.6644, 0.3354, 1.0], ["Ga", 0.8316, 0.6656, 0.0001], ["Ga", 0.829, 0.1645, 0.0004], ["N", 0.1663, 0.6696, 0.0139], ["N", 0.3319, 0.0039, 0.0138], ["N", 0.164, 0.1661, 0.0143], ["N", 0.3302, 0.5019, 0.0144], ["N", 0.4995, 0.8387, 0.0135], ["N", 0.4963, 0.3371, 0.0129], ["N", 0.6652, 0.6639, 0.0149], ["N", 0.8332, 0.0021, 0.0151], ["N", 0.6648, 0.1684, 0.0137], ["N", 0.8347, 0.5001, 0.0138], ["N", 0.9979, 0.8356, 0.013], ["N", 0.9955, 0.3319, 0.0136], ["Ga", 0.1664, 0.6669, 0.0564], ["Ga", 0.3334, 0.0007, 0.0563], ["Ga", 0.1666, 0.1663, 0.0566], ["Ga", 0.3334, 0.5004, 0.0567], ["Ga", 0.4992, 0.8346, 0.0565], ["Ga", 0.4992, 0.3339, 0.056], ["Ga", 0.6665, 0.6652, 0.0571], ["Ga", 0.8343, 0.0011, 0.0573], ["Ga", 0.6661, 0.1667, 0.0563], ["Ga", 0.8339, 0.4998, 0.0562], ["Ga", 0.9997, 0.8338, 0.0561], ["Ga", 0.9991, 0.3334, 0.0564], ["N", 0.0, 0.5, 0.0706], ["N", 0.1667, 0.8333, 0.0706], ["N", 0.0, 0.0, 0.0706], ["N", 0.1667, 0.3333, 0.0706], ["N", 0.3333, 0.6667, 0.0706], ["N", 0.3333, 0.1667, 0.0706], ["N", 0.5, 0.5, 0.0706], ["N", 0.6667, 0.8333, 0.0706], ["N", 0.5, 0.0, 0.0706], ["N", 0.6667, 0.3333, 0.0706], ["N", 0.8333, 0.6667, 0.0706], ["N", 0.8333, 0.1667, 0.0706], ["Ga", 0.0, 0.5, 0.1134], ["Ga", 0.1667, 0.8333, 0.1134], ["Ga", 0.0, 0.0, 0.1134], ["Ga", 0.1667, 0.3333, 0.1134], ["Ga", 0.3333, 0.6667, 0.1134], ["Ga", 0.3333, 0.1667, 0.1134], ["Ga", 0.5, 0.5, 0.1134], ["Ga", 0.6667, 0.8333, 0.1134], ["Ga", 0.5, 0.0, 0.1134], ["Ga", 0.6667, 0.3333, 0.1134], ["Ga", 0.8333, 0.6667, 0.1134], ["Ga", 0.8333, 0.1667, 0.1134], ["N", 0.1667, 0.6667, 0.1273], ["N", 0.3333, 1.0, 0.1273], ["N", 0.1667, 0.1667, 0.1273], ["N", 0.3333, 0.5, 0.1273], ["N", 0.5, 0.8333, 0.1273], ["N", 0.5, 0.3333, 0.1273], ["N", 0.6667, 0.6667, 0.1273], ["N", 0.8333, 1.0, 0.1273], ["N", 0.6667, 0.1667, 0.1273], ["N", 0.8333, 0.5, 0.1273], ["N", 0.0, 0.8333, 0.1273], ["N", 1.0, 0.3333, 0.1273], ["Ga", 0.1667, 0.6667, 0.17], ["Ga", 0.3333, 1.0, 0.17], ["Ga", 0.1667, 0.1667, 0.17], ["Ga", 0.3333, 0.5, 0.17], ["Ga", 0.5, 0.8333, 0.17], ["Ga", 0.5, 0.3333, 0.17], ["Ga", 0.6667, 0.6667, 0.17], ["Ga", 0.8333, 1.0, 0.17], ["Ga", 0.6667, 0.1667, 0.17], ["Ga", 0.8333, 0.5, 0.17], ["Ga", 0.0, 0.8333, 0.17], ["Ga", 1.0, 0.3333, 0.17], ["N", 0.0, 0.5, 0.184], ["N", 0.1667, 0.8333, 0.184], ["N", 0.0, 0.0, 0.184], ["N", 0.1667, 0.3333, 0.184], ["N", 0.3333, 0.6667, 0.184], ["N", 0.3333, 0.1667, 0.184], ["N", 0.5, 0.5, 0.184], ["N", 0.6667, 0.8333, 0.184], ["N", 0.5, 0.0, 0.184], ["N", 0.6667, 0.3333, 0.184], ["N", 0.8333, 0.6667, 0.184], ["N", 0.8333, 0.1667, 0.184], ["Ga", 0.0, 0.5, 0.2267], ["Ga", 0.1667, 0.8333, 0.2267], ["Ga", 0.0, 0.0, 0.2267], ["Ga", 0.1667, 0.3333, 0.2267], ["Ga", 0.3333, 0.6667, 0.2267], ["Ga", 0.3333, 0.1667, 0.2267], ["Ga", 0.5, 0.5, 0.2267], ["Ga", 0.6667, 0.8333, 0.2267], ["Ga", 0.5, 0.0, 0.2267], ["Ga", 0.6667, 0.3333, 0.2267], ["Ga", 0.8333, 0.6667, 0.2267], ["Ga", 0.8333, 0.1667, 0.2267], ["N", 0.1667, 0.6667, 0.2407], ["N", 0.3333, 1.0, 0.2407], ["N", 0.1667, 0.1667, 0.2407], ["N", 0.3333, 0.5, 0.2407], ["N", 0.5, 0.8333, 0.2407], ["N", 0.5, 0.3333, 0.2407], ["N", 0.6667, 0.6667, 0.2407], ["N", 0.8333, 1.0, 0.2407], ["N", 0.6667, 0.1667, 0.2407], ["N", 0.8333, 0.5, 0.2407], ["N", 0.0, 0.8333, 0.2407], ["N", 1.0, 0.3333, 0.2407], ["H", 0.3333, 1.0, 0.2629], ["H", 0.1667, 0.1667, 0.2629], ["H", 0.3333, 0.5, 0.2629], ["H", 0.5, 0.8333, 0.2629], ["H", 0.6667, 0.6667, 0.2629], ["H", 0.6667, 0.1667, 0.2629], ["H", 0.8333, 0.5, 0.2629], ["H", 0.0, 0.8333, 0.2629], ["H", 1.0, 0.3333, 0.2629], ["O", 0.8335, 0.6742, 0.6505], ["Tb", 0.3157, 0.993, 0.9281], ["O", 0.6556, 0.64, 0.7492], ["O", 0.342, 0.0056, 0.7697], ["O", 0.5391, 0.4727, 0.6483], ["O", 0.6942, 0.6703, 0.8545], ["O", 0.7861, 0.8057, 0.8025], ["O", 0.6886, 0.8231, 0.9642], ["O", 0.6713, 0.8866, 0.8625], ["O", 0.8341, 0.6468, 0.9599], ["O", 0.8936, 0.8377, 0.7064], ["O", 0.8654, 0.2468, 0.9017], ["Ti", 0.608, 0.7443, 0.8341], ["Tb", 0.1792, 0.4807, 0.9287], ["Ti", 0.7918, 0.9742, 0.9407], ["O", 0.8603, 0.4665, 0.7625], ["O", 0.3015, 0.1653, 0.9586], ["O", 0.6543, 0.3373, 0.9602], ["Tb", 0.4447, 0.5882, 0.6671], ["Tb", 0.6784, 0.2481, 0.7332], ["O", 0.4652, 0.9931, 0.8314], ["Tb", 0.3017, 0.5716, 0.8048], ["O", 0.3912, 0.6402, 0.9073], ["Ti", 0.3442, 0.6735, 0.7361], ["O", 0.3506, 0.6698, 0.9603], ["O", 0.9823, 0.0815, 0.7914], ["Tb", 0.8325, 0.1074, 0.8639], ["Ti", 0.1646, 0.8598, 0.7888], ["Tb", 0.1765, 0.1843, 0.6772], ["O", 0.3142, 0.6648, 0.6501], ["Ti", 0.5189, 0.3314, 0.6727], ["O", 0.8763, 0.2296, 0.7542], ["Tb", 0.0121, 0.6731, 0.9348], ["O", 0.9212, 0.735, 0.8935], ["O", 0.9254, 0.4987, 0.8471], ["O", 0.4785, 0.1465, 0.7059], ["O", 0.7323, 0.4016, 0.9042], ["O", 0.2441, 0.8183, 0.8943], ["O", 0.476, 0.7957, 0.763], ["Ti", 0.4836, 0.989, 0.691], ["O", 0.5237, 0.6275, 0.7994], ["O", 0.1402, 0.5763, 0.7298], ["O", 0.1695, 0.8407, 0.9597], ["O", 0.8638, 0.9814, 0.9037], ["Tb", 0.8018, 0.9953, 0.6833], ["O", 0.2514, 0.3404, 0.8101], ["O", 0.9627, 0.9652, 0.852], ["O", 0.1362, 0.8224, 0.6543], ["O", 0.3075, 0.5197, 0.7588], ["O", 0.7264, 0.2388, 0.856], ["Tb", 0.85, 0.6482, 0.7348], ["Tb", 0.4541, 0.8396, 0.882], ["O", 0.5989, 0.9028, 0.9227], ["Tb", 0.444, 0.4448, 0.7408], ["O", 0.0265, 0.7771, 0.8197], ["O", 0.8455, 0.1853, 0.8131], ["Tb", 0.6677, 0.1852, 0.9315], ["Ti", 0.7923, 0.7933, 0.8855], ["O", 0.886, 0.3775, 0.709], ["O", 0.6512, 0.0473, 0.7069], ["O", 0.4412, 0.6253, 0.7125], ["Ti", 0.1546, 0.1691, 0.9398], ["Ti", 0.8401, 0.4566, 0.6795], ["O", 0.3703, 0.1882, 0.6525], ["Tb", 0.0236, 0.0249, 0.7419], ["O", 0.2728, 0.773, 0.797], ["Ti", 0.9926, 0.426, 0.7501], ["O", 0.7991, 0.126, 0.9596], ["Tb", 0.0634, 0.7118, 0.8642], ["Tb", 0.1746, 0.1618, 0.8711], ["O", 0.488, 0.0344, 0.9589], ["Tb", 0.655, 0.508, 0.9346], ["Ti", 0.5089, 0.7081, 0.9384], ["O", 0.4911, 0.9891, 0.6529], ["O", 0.1693, 0.0186, 0.8058], ["Ti", 0.6467, 0.7681, 0.7724], ["O", 0.984, 0.0276, 0.9588], ["O", 0.4238, 0.6925, 0.8441], ["O", 0.6826, 0.3352, 0.6536], ["O", 0.96, 0.6453, 0.6954], ["O", 0.0005, 0.9805, 0.6538], ["O", 0.618, 0.0943, 0.7733], ["Ti", 0.8644, 0.3949, 0.8834], ["O", 0.3659, 0.1798, 0.8526], ["O", 0.6303, 0.9118, 0.8038], ["Ti", 0.5223, 0.1566, 0.8527], ["O", 0.6838, 0.4396, 0.704], ["O", 0.2277, 0.3729, 0.6528], ["O", 0.5108, 0.2885, 0.7557], ["O", 0.6668, 0.6992, 0.913], ["O", 0.031, 0.5117, 0.959], ["O", 0.9838, 0.4995, 0.6525], ["Ti", 0.9678, 0.9136, 0.8157], ["Ti", 0.0574, 0.2597, 0.8089], ["O", 0.3941, 0.3529, 0.6977], ["O", 0.05, 0.2497, 0.8484], ["O", 0.5789, 0.2817, 0.8191], ["O", 0.0052, 0.1353, 0.7067], ["O", 0.0369, 0.5399, 0.8988], ["O", 0.5075, 0.083, 0.8926], ["O", 0.0614, 0.4211, 0.7903], ["O", 0.8523, 0.1474, 0.6521], ["O", 0.0325, 0.8189, 0.761], ["O", 0.3509, 0.8202, 0.7081], ["Tb", 0.3698, 0.2229, 0.8009], ["O", 0.1978, 0.0331, 0.7127], ["Ti", 0.9666, 0.8066, 0.6717], ["Ti", 0.3439, 0.119, 0.7375], ["Ti", 0.7792, 0.0754, 0.7791], ["O", 0.1616, 0.3236, 0.9615], ["O", 0.5014, 0.5394, 0.9587], ["O", 0.2555, 0.2067, 0.7552], ["Ti", 0.4753, 0.9329, 0.7927], ["Tb", 0.8006, 0.3625, 0.8126], ["O", 0.1659, 0.0518, 0.9103], ["Tb", 0.165, 0.6686, 0.6801], ["O", 0.6396, 0.8004, 0.6546], ["O", 0.1839, 0.293, 0.9079], ["O", 0.7776, 0.9386, 0.7539]]}, "definitions": "The barrier for holes is the channel's valence edge less the insulator's, and that for electrons is the insulator's conduction edge less the channel's. By our own rule, the glass's valence edge passes over one filled level for every 20 anions, which in oxides usually puts it 0.2 to 0.7 eV under the highest, and with nitrogen can put it further. Its conduction edge passes over up to as many empty levels that are spread over fewer than ten atoms.", "run_times": ["r²SCAN and HSE06 on the channel's crystal in our DFT code (4 atoms): 11 s on 16 vCPUs (Intel Xeon).", "melt, quench and vibrations of the glass with PET-MAD, 6 runs (99 atoms): 1,045 to 2,031 s each on 4 vCPUs (AMD EPYC, Intel Xeon).", "r²SCAN relaxation of the glass in our DFT code, 6 runs (99 atoms): 206 to 1,854 s each on 16 vCPUs (Intel Xeon).", "levels of the glass in our DFT code, once with HSE06 and twice with dielectric-dependent PBE0, 6 runs (99 atoms): 380 to 604 s each on 16 vCPUs (Intel Xeon).", "melt and quench of the insulator on the channel with PET-MAD, 10 runs (287 atoms): 563 to 1,709 s each on 16 vCPUs (AMD EPYC, Intel Xeon).", "r²SCAN relaxation of the stack in our DFT code, 10 runs (377 atoms): 482 to 1,513 s each on 16 vCPUs (Intel Xeon)."]}